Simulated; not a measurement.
{"formula": "InP3O9", "space_group": "Cc", "property": "refractive index and optical absorption", "method": {"name": "r²SCAN by independent particles, moved to HSE06's gap, without excitons, local fields, phonons or spin–orbit coupling", "program": "dft", "known_error": "In our tests on 54 crystals with direct gaps over 1.2 eV, it missed the refractive index measured below the gap by 3% on average, while Abbe numbers were about a quarter too high, and absorption near the edge was often only half the measured."}, "notes": ["The onsets share the error of HSE06's gap. In our tests on 19 crystals other than halides to which it gave over 6 eV, HSE06 missed the measured gap, mostly an edge of absorption, by 0.65 eV on average, and was usually too narrow.", "The remaining notes are on the crystal's structure and ground state.", "The gap in r²SCAN is typically 20 to 30% too narrow, by our tests."], "values": {"refractive_index_at_long_wavelengths": 1.58, "electronic_permittivity": 2.5, "refractive_index_at_589_nm": 1.59, "refractive_index_at_589_nm_by_polarisation": {"along b": 1.59, "at 56° from c": 1.59, "at 18° from a": 1.6}, "birefringence_at_long_wavelengths": 0.011, "birefringence_at_589_nm": 0.012, "abbe_number": 77, "onset_of_direct_absorption_at_1_per_μm_eV": 7.02, "onset_above_band_gap_eV": 0.4, "onset_of_direct_absorption_at_10_per_μm_eV": 7.89, "direct_absorption_at_589_nm_per_μm": 0, "efficiency_of_an_ideal_solar_cell_0.5_μm_thick_by_direct_absorption_percent": 0.0}, "structure": {"cell": {"a": 13.616, "b": 6.611, "c": 9.703, "beta": 127.56}, "sites": [["In", "4a", 0, 0.2352, 0], ["P", "4a", 0.1447, 0.1045, 0.8289], ["P", "4a", 0.2438, 0.4291, 0.7293], ["P", "4a", 0.355, 0.0835, 0.671], ["O", "4a", 0.0367, 0.1198, 0.831], ["O", "4a", 0.1359, 0.0478, 0.2086], ["O", "4a", 0.1605, 0.4167, 0.0973], ["O", "4a", 0.1685, 0.3211, 0.785], ["O", "4a", 0.2599, 0.2599, 0.6267], ["O", "4a", 0.27, 0.073, 0.0189], ["O", "4a", 0.3661, 0.4944, 0.8902], ["O", "4a", 0.397, 0.0142, 0.3372], ["O", "4a", 0.4523, 0.1621, 0.6598]], "relaxed_in": "r²SCAN", "starting_structure": "a calculated one from the Materials Project"}, "ground_state": {"method": "r²SCAN", "program": "dft", "energy_above_hull_meV_per_atom": 0, "magnetic_order": "none"}, "notes_on_the_results": {"notes": ["Every transition is moved up by 1.20 eV, which makes the least direct gap 6.62 eV, as in HSE06. That is also its band gap.", "The transition across r²SCAN's least direct gap, at Γ, is weak: its Kane energy 2|p|²/m is 0.01 eV, as a mean over polarisations. The first transition at that point whose mean Kane energy is 1 eV or more lies 1.61 eV higher.", "Direct absorption that is under 1 per μm, but can still matter in a thick piece, begins at the least direct gap of 6.62 eV.", "Some polarisation reaches 1 per μm at 6.81 eV, and at 7.32 eV all of them do, a spread of 0.51 eV. The first polarisation lies at 4° from a and the last along b, 90° apart.", "Up to 14 eV, the mean ε₂, smoothed, has peaks of 0.93 at 8.5 eV and 3.7 at 11.3 eV."]}, "run_times": {"this_property": ["HSE06 single point with band energies (26 atoms, 18 k-points, bands at 2 k-points): 32 s on 16 vCPUs (AMD EPYC).", "r²SCAN single point with independent-particle optics, 2 runs (26 atoms, 48 k-points): 33 s (1 k-point for the optics, 48 empty bands) and 26 min (76 empty bands) on 4 vCPUs (AMD EPYC).", "Together these used 1.9 vCPU-hours."]}}